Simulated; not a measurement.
{"formula": "NiRuIr2", "space_group": "P4/mmm", "property": "Bader charges", "method": {"name": "r²SCAN, with Bader's analysis of the density", "program": "our DFT code", "known_error": "In our tests on over 100 crystals, our DFT code's and VASP's mean charges of an element differed by 0.01 e in the median, and by about 0.3 e at most, in perchlorates, where our DFT code's match a calculation with all the electrons."}, "notes": ["A Bader charge is not an oxidation state: in a salt it's usually smaller, and in an alloy it also counts how the atoms share the space.", "Our own script averages the atoms' charges, and gives any maximum of the density on a bond between two like atoms of a non-metal or metalloid to those atoms.", "Electrons between the atoms, as in an electride, count as an atom's unless the density has a maximum there.", "The values leave out spin–orbit coupling.", "The remaining notes are on the crystal's structure and ground state.", "r²SCAN can give a metal moments that are too large, or that the real one lacks, and can choose the wrong order."], "structure": {"cell": {"a": 2.687, "c": 7.301}, "sites": [["Ni", "1a", 0, 0, 0], ["Ru", "1b", 0, 0, 0.5], ["Ir", "2h", 0.5, 0.5, 0.2432]], "relaxed_in": "r²SCAN", "starting_structure": "a calculated one from the Alexandria database"}, "values": {"mean_charges_e": {"Ni": 0.28, "Ru": 0.31, "Ir": -0.3}, "mean_basin_volumes_Å3": {"Ni": 9.8, "Ru": 12.4, "Ir": 15.2}}, "ground_state": {"method": "r²SCAN", "program": "our DFT code", "energy_above_hull_meV_per_atom": 40, "magnetic_order": "ferromagnetic"}, "run_times": {"this_property": ["Our DFT code, r²SCAN single point with Bader charges (4 atoms, 3,888 k-points, spin-polarised): 2.8 min on 4 vCPUs (Intel Xeon)."]}}